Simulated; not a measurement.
{"formula": "CdSn0.35Ge0.65As2", "space_group": "I-42d", "property": "random alloy", "of": {"alloy": "CdSn1-xGexAs2", "x": 0.65}, "method": {"name": "r²SCAN+rVV10 on a special quasirandom cell of 80 atoms, at 0 K and without the entropy of mixing; the gap is HSE06's without spin–orbit coupling, self-consistent on one k-point, plus what a dense mesh adds in the end members, and with degenerate band edges averaged", "program": "The DFT code, and icet 4.0 for the arrangement", "known_error": "In our tests on 14 alloys of tetrahedral semiconductors, the gap (with spin–orbit coupling, where that was calculated) was on average 0.2 eV narrower than the measured one (mostly at low temperature); and six alloys' interaction parameters lay on average 0.03 eV from those fitted to phase diagrams, usually above."}, "notes": ["The distances are means over each shared site's 4 nearest atoms.", "The formation energy is relative to hcp Cd, diamond Ge, grey Sn and grey As."], "structure": {"cell": {"a": 6.011, "c": 11.502}, "sites": [["Cd", "4a", 0, 0, 0], [{"Sn": 0.35, "Ge": 0.65}, "4b", 0, 0, 0.5], ["As", "8d", 0.2696, 0.25, 0.125]], "relaxed_in": "r²SCAN+rVV10", "starting_structure": "one between the relaxed CdSnAs2 and CdGeAs2, both begun in the structure of CdSnAs2, which is a calculated one from the Materials Project"}, "values": {"band_gap_eV": 0.39, "band_gap_with_spin_orbit_eV": null, "gap_type": "direct", "valence_top_at": "Γ", "conduction_bottom_at": "Γ", "bowing_at_this_x_eV": null, "end_members_gaps_in_this_structure_eV": {"CdSnAs2": 0.27, "CdGeAs2": 0.52}, "mixing_energy_meV_per_atom": 5.4, "interaction_parameter_eV_per_shared_site": 0.094, "formation_energy_eV_per_atom": -0.144, "density_g_per_cm3": 5.61, "volume_Å3_per_atom": 25.97, "volume_above_vegards_law_percent": 0.0, "mean_nearest_neighbour_distances_Å": {"Sn–As": 2.6, "Ge–As": 2.45}}, "ground_state": {"method": "r²SCAN+rVV10", "program": "dft", "energy_above_hull_meV_per_atom": 5}, "notes_on_the_results": {"notes": ["The gap with spin–orbit coupling has no value, since the coupling was calculated in r²SCAN+rVV10, whose gap is too small here, beside the coupling's strength in these elements, for its change to be carried over safely to HSE06.", "The bowing has no value, since CdSnAs2's gap is so narrow that its bands may be inverted. Taken as they stand, the gaps would give 0.20 eV.", "The structure is the supercell's average, in CdSnAs2's symmetry, and the atoms lie up to 0.17 Å from its sites. A learned potential took the relaxation's first steps, and DFT finished it."]}, "run_times": {"this_property": ["r²SCAN+rVV10 single point, 4 runs (8 atoms): from 13 s (36 k-points, spin-polarised) to 29 s (432 k-points) on 4 vCPUs (Intel Xeon), summing to 80 s.", "r²SCAN+rVV10 relaxation (8 atoms, 75 k-points, 5 steps): 15 s on 4 vCPUs (Intel Xeon).", "r²SCAN+rVV10 relaxation (8 atoms, 200 k-points, 3 steps): 16 s on 16 vCPUs (Intel Xeon).", "r²SCAN+rVV10 single point with band energies, 2 runs (8 atoms, 200 k-points): 14 s (bands at 112 k-points) and 22 s (bands at 301 k-points) on 16 vCPUs (Intel Xeon).", "r²SCAN+rVV10 single point with band energies, 5 runs: from 10 s (8 atoms, 200 k-points, bands at 3 k-points) to 8.9 min (80 atoms, 1 k-point, bands at 5 k-points) on 4 vCPUs (Intel Xeon), summing to 9.9 min.", "r²SCAN+rVV10 single point with density of states (8 atoms, 75 k-points, 600-point k-mesh for the density of states): 29 s on 4 vCPUs (Intel Xeon).", "r²SCAN+rVV10+SOC single point with density of states (8 atoms, 75 k-points, 600-point k-mesh for the density of states): 40 s on 16 vCPUs (AMD EPYC).", "r²SCAN+rVV10+SOC single point with band energies, 2 runs: 23 s (8 atoms, 75 k-points, bands at 9 k-points) and 4.6 min (80 atoms, 1 k-point, bands at 1 k-point) on 16 vCPUs (Intel Xeon).", "r²SCAN+rVV10+SOC single point with band energies, 2 runs (8 atoms, 10 k-points, bands at 2 k-points): 38 to 41 s each on 4 vCPUs (Intel Xeon).", "The learned potential PET-MAD, first guess at the structure, which DFT may not use (8 atoms): 8 s on 4 vCPUs (AMD EPYC).", "r²SCAN+rVV10 single point, 7 runs (8 atoms): from 6 s (75 k-points, light settings) to 17 s (80 k-points) on 4 vCPUs, summing to 94 s.", "r²SCAN+rVV10 relaxation, 2 runs (5 steps): 5 s (8 atoms, 200 k-points) and 1.7 min (80 atoms, 2×2×2 k-mesh) on 16 vCPUs (AMD EPYC).", "r²SCAN+rVV10 single point with band energies, 3 runs (8 atoms, 147 k-points): from 5 s (bands at 3 k-points) to 26 s (bands at 70 k-points) on 4 vCPUs, summing to 43 s.", "The learned potential PET-MAD, relaxations of the shaken end members, with the choice of their supercell (80 atoms): 47 s on 4 vCPUs (AMD EPYC).", "HSE06 single point with band energies, 2 runs (8 atoms, 75 k-points, bands at 2 k-points): 3.0 to 3.4 min each on 4 vCPUs (Intel Xeon).", "HSE06 single point with band energies, 2 runs (8 atoms, 10 k-points, bands at 2 k-points): 39 to 40 s each on 16 vCPUs (Intel Xeon).", "icet and the learned potential PET-MAD, search for a special quasirandom structure, and its relaxation to start DFT from (80 atoms): 42 s on 4 vCPUs (AMD EPYC).", "HSE06 single point with unfolded bands (80 atoms, 1 k-point, bands at 1 k-point): 16 min on 32 vCPUs (Intel Xeon).", "HSE06 single point with unfolded bands (80 atoms, 1 k-point, bands at 1 k-point): 8.8 min on 60 vCPUs (Intel Xeon).", "Together these used 22 vCPU-hours.", "Of these, the runs added for a random alloy's supercell (methods run: r²SCAN+rVV10, a learned potential, HSE06, r²SCAN+rVV10+SOC) used 21 vCPU-hours.", "A calculation may also rest on runs that weren't added for it.", "Its runs, timed or not, include those on its pure end members."]}}